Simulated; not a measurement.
{"formula": "ZrB12", "space_group": "Fm-3m", "property": "the elastic constants, and the bulk, shear and Young's moduli", "method": {"name": "small strains, starting from the crystal as relaxed in optB88-vdW", "program": "VASP 6.6.1", "run_in": "optB88-vdW", "as_run": ["VASP strained the relaxed crystal, in optB88-vdW."], "in_general": "The cell is strained slightly along each independent direction, its atoms are relaxed, and the elastic constants are read from the stresses, in the ground state's own method and magnetic order. The moduli are Hill's means for a dense polycrystal at 0 K. They say how a perfect crystal gives at first, and nothing of when it yields or breaks. Our DFT code, VASP or ABINIT gives the forces and stresses, and our own scripts fit the constants to them. Outside our DFT code they also relax the atoms, and they correct VASP's stress for its cutoff."}, "notes": ["VASP strained the relaxed crystal, in optB88-vdW."], "structure": {"cell": {"a": 7.408}, "sites": [["Zr", "4a", 0, 0, 0], ["B", "48i", 0.5, 0.1698, 0.1698]], "relaxed_in": "optB88-vdW", "starting_structure": "a measured one from the Crystallography Open Database"}, "values": {"bulk_modulus_in_GPa": 231, "shear_modulus_in_GPa": 205, "Young's_modulus_in_GPa": 475}, "notes_on_the_results": {"notes": ["Elastic constants in GPa (atoms relaxed under strains of about 2%): C₁₁ = 435, C₁₂ = 129, C₄₄ = 250.", "A polycrystal, by Hill's mean: bulk modulus 231 GPa, shear modulus 205 GPa, Young's modulus 475 GPa, Poisson's ratio 0.16."]}, "run_times": {"this_calculation": ["The learned potential PET-OMat, finite-difference Hessian to precondition DFT's relaxation, 2 runs (13 atoms): 11 to 13 s each on 4 vCPUs (AMD EPYC).", "VASP, optB88-vdW relaxation in a fixed cell for the elastic constants, 2 runs (13 atoms, 11×11×11 k-mesh, 3 steps): 5.5 to 5.7 min each on 16 vCPUs.", "Together these used 3.0 vCPU-hours."]}}